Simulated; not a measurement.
{"formula": "Li2Ta4O11", "space_group": "R-3c", "property": "dielectric response", "method": {"name": "r²SCAN perturbation theory, at 0 K", "program": "dft", "known_error": "In our tests against measurements, in r²SCAN, electronic permittivities under 5, in transition metals' compounds, were typically 10% off (4 crystals), and static ones over 40 were from 6 to 130% too high, the largest worst (8, mostly measured at room temperature)."}, "notes": ["The indices and the reflectance, at normal incidence, hold well below the gap and above the vibrations, and the polarisability is by Clausius and Mossotti's relation. A single permittivity is a mean over directions, and the single index and the reflectance follow from the mean electronic permittivity. The principal indices are listed lowest first, and the birefringence is their spread.", "Tensors have x along a and y in the plane of a and b, and a Born tensor is that of the atom at its site's listed position, with a row for each direction of the field. An element's sites are numbered in the structure's order.", "The listed frequencies are harmonic, at Γ and transverse, with each degenerate set given once. Stability away from Γ wasn't calculated.", "The values leave out spin–orbit coupling.", "The remaining notes are on the crystal's structure and ground state.", "In a wide-gap oxide of Ti, V, Nb, Ta, Mo or W, the gap in r²SCAN is typically 0 to 15% below the measured edge of absorption, by our tests.", "With spin–orbit coupling a gap in r²SCAN is usually too narrow, so it needn't be nearer the real one than the gap without."], "structure": {"cell": {"a": 6.219, "c": 36.579}, "sites": [["Li", "12c", 0, 0, 0.1476], ["Ta", "6b", 0, 0, 0], ["Ta", "18e", 0.3586, 0, 0.25], ["O", "12c", 0, 0, 0.0933], ["O", "18e", 0.756, 0, 0.25], ["O", "36f", 0.0575, 0.2872, 0.531]], "relaxed_in": "r²SCAN", "starting_structure": "a calculated one from the Materials Project"}, "values": {"static_permittivity": 49.0, "electronic_permittivity": 4.69, "ionic_permittivity": 44.3, "refractive_index": 2.17, "principal_refractive_indices": [2.148, 2.148, 2.202], "birefringence": 0.055, "reflectance_below_the_gap": 0.136, "electronic_polarisability_Å3_per_formula_unit": 26.9, "static_permittivity_tensor": [[45.0, 0, 0], [0, 45.0, 0], [0, 0, 56.9]], "electronic_permittivity_tensor": [[4.61, 0, 0], [0, 4.61, 0], [0, 0, 4.85]], "born_charges_e": [{"site": "Li", "mean": 1.16, "tensor": [[1.17, -0.02, 0], [0.02, 1.17, 0], [0, 0, 1.13]]}, {"site": "Ta1", "mean": 7.75, "tensor": [[6.56, 0.36, 0], [-0.36, 6.56, 0], [0, 0, 10.11]]}, {"site": "Ta2", "mean": 7.0, "tensor": [[6.77, 0, 0], [0, 7.56, 1.79], [0, 0.53, 6.67]]}, {"site": "O1", "mean": -2.72, "tensor": [[-3.4, -0.15, 0], [0.15, -3.4, 0], [0, 0, -1.36]]}, {"site": "O2", "mean": -2.85, "tensor": [[-2.17, 0, 0], [0, -5.43, 0.06], [0, -0.05, -0.96]]}, {"site": "O3", "mean": -2.84, "tensor": [[-1.39, 0.47, 0.75], [0.49, -2.68, -1.64], [0.92, -1.59, -4.46]]}], "infrared_active_frequencies_cm-1": [66, 117, 124, 126, 175, 184, 192, 202, 223, 246, 252, 323, 325, 332, 337, 377, 381, 391, 417, 512, 532, 534, 629, 643, 686, 896], "permittivity_that_each_adds": [6.73, 0.33, 12.2, 3.97, 1.44, 4.46, 3.29, 0.45, 0.31, 2.64, 0.44, 1.02, 0.83, 1.46, 0.04, 1.35, 0.4, 0.55, 0.0, 0.96, 0.63, 0.52, 0.27, 0.0, 0.01, 0.05], "other_optical_frequencies_cm-1": [61, 118, 122, 166, 172, 175, 186, 198, 203, 207, 220, 228, 236, 256, 274, 294, 322, 332, 337, 348, 365, 375, 379, 421, 431, 432, 484, 485, 494, 507, 518, 530, 560, 643, 645, 693, 834, 878, 886, 896], "highest_polar_longitudinal_frequency_cm-1": 917}, "ground_state": {"method": "r²SCAN", "program": "dft", "energy_above_hull_meV_per_atom": 31, "magnetic_order": "none"}, "notes_on_the_results": {"notes": ["Of the 44.3 that the ions add to the mean permittivity, 12.2 comes from the vibration at 124 cm⁻¹ (kinetic energy 68% Ta and 29% O), 6.73 from that at 66 cm⁻¹ (94% Ta) and 4.46 from that at 184 cm⁻¹ (49% Li and 47% O). The polar vibrations' mean frequency, weighted by what each adds and taken over inverse squares, is 121 cm⁻¹.", "The lowest optical vibration's kinetic energy is 85% Ta and 13% O, and the highest one's 100% O.", "The structure's symmetry forbids piezoelectricity."]}, "run_times": {"this_property": ["r²SCAN DFPT Γ-point phonons, permittivity and Born charges with their ground state (34 atoms, 32 k-points, further k-points of its own for the field's response): 97 s on 16 vCPUs (AMD EPYC)."]}}